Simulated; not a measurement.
{"formula": "La4N2Se3", "space_group": "C2/c", "property": "point defect", "of": {"defect": "interstitial H"}, "method": {"name": "HSE06 supercell at one k-point, with the atoms held where r²SCAN+rVV10 left them after a search in PBEsol, and corrected for its size", "program": "VASP 6.6.1, with our DFT code for the band gap and the permittivities, and pydefect 0.10.1 for the correction", "known_error": "Hydrogen's levels were 0.09 eV from measured ones on average in eight semiconductors."}, "notes": ["Charges from +1 to −1 were calculated, in a supercell of 54 atoms whose images lie 10.3 Å apart. There, at one mean-value k-point, away from Γ, VASP relaxed eleven defect structures with PBEsol, and then, with r²SCAN+rVV10, the best at each charge that the defect held. A relaxation stops, often at its first step in the second functional, once it is predicted to gain under 4 meV more in the first or 8 meV in the second, and that gain is counted. One that runs out of steps may have up to 50 meV left. The size correction (after Kumagai and Oba) uses a static permittivity of 15 to 23 by axis.", "Only its likeliest places were calculated, so a lower one may have been missed. Only the nearest neighbours are listed, so longer bonds may be left out.", "The remaining notes are on the crystal's structure and ground state.", "The gap in r²SCAN+rVV10 is typically 20 to 30% too narrow, by our tests."], "caution": "Some of these results are doubtful; see the notes after them.", "values": {"host_band_gap_eV": 2.39, "stable_charges": [1, -1], "transition_levels": [{"charges": "+1/-1", "above_valence_band_eV": 1.9, "below_conduction_band_eV": 0.49}]}, "structure": {"cell": {"a": 13.347, "b": 10.342, "c": 6.57, "beta": 89.96}, "sites": [["La", "8f", 0.1255, 0.1816, 0.0295], ["La", "8f", 0.1647, 0.422, 0.5741], ["N", "8f", 0.2058, 0.3745, 0.9164], ["Se", "4e", 0, 0.4031, 0.25], ["Se", "8f", 0.1162, 0.1308, 0.5356]], "relaxed_in": "r²SCAN+rVV10", "starting_structure": "a calculated one from the Materials Project"}, "ground_state": {"method": "r²SCAN+rVV10", "program": "our DFT code", "energy_above_hull_meV_per_atom": 0, "magnetic_order": "none"}, "notes_on_the_results": {"notes": ["VASP then ran HSE06 on three of the defect's structures and on the perfect cell, with the atoms held. Those are the states that were stable in r²SCAN or might become so, and the hybrid hasn't tested any other charge. The valence-band top is the perfect cell's highest level, moved by r²SCAN's step from its k-point to the true top, and the gap of 2.4 eV is HSE06's by our DFT code.", "As the Fermi level rises through the gap, the defect's charge goes from +1 to −1. (+1/−1) lies 1.90 eV above the valence-band top and 0.49 eV below the conduction-band bottom. It takes more than one electron at once (negative U), and there the charge 0 lies 0.45 eV higher by a hydrogen-like estimate.", "Counting from the valence-band top, the study from r²SCAN+rVV10's energies, in the same gap, has (+1/−1) at 1.76 eV.", "At a charge of +1, it has 1 N at 1.04 Å. At a charge of −1, it has 4 La at 2.53 to 2.72 Å, 3 Se at 3.00 to 3.05 Å and 2 N at 3.03 Å.", "Much of the conduction-band bottom lies on La, whose 4f levels r²SCAN+rVV10 misplaces, so the defect's levels are less sure than usual.", "Another form of this crystal is 2 meV per atom lower, so this one may be unstable to a distortion that this supercell can't hold."]}, "run_times": {"this_property": ["Our DFT code, r²SCAN single point (18 atoms, 24 k-points): 17 s on 4 vCPUs (AMD EPYC).", "Our DFT code, r²SCAN single point (18 atoms, 90 k-points): 15 s on 16 vCPUs (AMD EPYC).", "Our DFT code, r²SCAN single point with band energies, 3 runs (18 atoms, 24 k-points): from 12 s (bands at 63 k-points) to 19 s (bands at 66 k-points) on 16 vCPUs, summing to 46 s.", "Our DFT code, r²SCAN single point with band energies (18 atoms, 24 k-points, bands at 15 k-points): 21 s on 4 vCPUs (AMD EPYC).", "Our DFT code, HSE06 single point with band energies (18 atoms, 36 k-points, bands at 5 k-points): 4.5 min on 32 vCPUs (AMD EPYC).", "Our DFT code, r²SCAN single point with band energies (18 atoms, 50 k-points, bands at 4 k-points): 31 s on 4 vCPUs (AMD EPYC).", "Our DFT code, r²SCAN DFPT Γ-point phonons, permittivity and Born charges with their ground state (18 atoms, 32 k-points, further k-points of its own for the field's response): 83 s on 16 vCPUs (AMD EPYC).", "pydefect, finite-size charge corrections, 13 runs: 2 to 3 s each on 4 vCPUs (AMD EPYC), summing to 34 s.", "Its runs, timed or not, include those on the perfect crystal, and the semilocal search for the defect's structures."]}}